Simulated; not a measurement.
{"series": "Ions by the loss of NMe2 from Si(NMe2)₄₋ₙ(OMe)ₙ, in the gas", "what_changes": "the number of NMe2 ligands that OMe replaces, n", "about": "These values are gathered from the members' own records, and the series may have further members that aren't given here. A pair of members is compared in the methods that have both. The methods disagree on it if two put it in opposite orders, each by more than any stated margin, and it's otherwise too close to tell if one is within that margin. Signs are counted likewise. A percentage is null where the mean size is within the margin. Agreement between methods doesn't show that they're right.", "quantities": [{"quantity": "the threshold at 0 K of dissociative attachment, with the electron on what is lost, in eV", "methods_and_checks": ["A threshold is the least energy that an electron has to bring for the parts at rest, with no barrier or resonance calculated, and a negative one means that the step gives out energy. Single points in PySCF, in a triple-zeta basis with diffuse functions (quadruple zeta for CCSD(T)), on ωB97X-D3(BJ) structures, with a shared spin–orbit shift and, unless the value is vertical, zero-point energy. A member may never have been made. Each ion has the lowest form that any start reached. Other isomers weren't searched for, and may lie lower. Thresholds of attachment aren't checked against measurements."], "members": [{"member": "e⁻ + Si(NMe2)4 → Si(NMe2)3 + NMe2⁻", "ωB97M-V": 3.85, "PBE0-D3(BJ)": 3.59, "r²SCAN-D4": 3.4, "B2GP-PLYP-D3(BJ)": 3.74}, {"member": "e⁻ + Si(NMe2)3(OMe) → Si(NMe2)2(OMe) + NMe2⁻", "ωB97M-V": 3.91, "PBE0-D3(BJ)": 3.65, "r²SCAN-D4": 3.48, "B2GP-PLYP-D3(BJ)": 3.8}, {"member": "e⁻ + Si(NMe2)(OMe)3 → Si(OMe)3 + NMe2⁻", "ωB97M-V": 3.99, "PBE0-D3(BJ)": 3.76, "r²SCAN-D4": 3.59, "B2GP-PLYP-D3(BJ)": 3.9}], "agreement": {"margin": 0.05, "all methods": {"on_each_member's_sign": {"agree": 3, "disagree": 0}, "on_each_pair's_order": {"agree": 3, "disagree": 0}}, "PBE0-D3(BJ) against ωB97M-V": {"on_each_member's_sign": {"agree": 3, "disagree": 0}, "on_each_pair's_order": {"agree": 3, "disagree": 0}, "mean_difference": -0.25, "mean_absolute_difference_as_percent_of_the_mean_size": 6.4, "mean_absolute_difference_in_changes_between_members_as_percent_of_their_mean_size": 21.4}, "r²SCAN-D4 against ωB97M-V": {"on_each_member's_sign": {"agree": 3, "disagree": 0}, "on_each_pair's_order": {"agree": 3, "disagree": 0}, "mean_difference": -0.427, "mean_absolute_difference_as_percent_of_the_mean_size": 10.9, "mean_absolute_difference_in_changes_between_members_as_percent_of_their_mean_size": 35.7}, "B2GP-PLYP-D3(BJ) against ωB97M-V": {"on_each_member's_sign": {"agree": 3, "disagree": 0}, "on_each_pair's_order": {"agree": 3, "disagree": 0}, "mean_difference": -0.103, "mean_absolute_difference_as_percent_of_the_mean_size": 2.6, "mean_absolute_difference_in_changes_between_members_as_percent_of_their_mean_size": 14.3}}}, {"quantity": "the threshold at 0 K of dissociative ionisation, in eV", "methods_and_checks": ["A threshold is the least energy that an electron has to bring for the parts at rest, with no barrier or resonance calculated, and a negative one means that the step gives out energy. Single points in PySCF, in a triple-zeta basis with diffuse functions (quadruple zeta for CCSD(T)), on ωB97X-D3(BJ) structures, with a shared spin–orbit shift and, unless the value is vertical, zero-point energy. A member may never have been made. Each ion has the lowest form that any start reached. Other isomers weren't searched for, and may lie lower. The check that follows covers only the members that are marked as within it. On 16 measured thresholds of dissociative ionisation (of halomethanes, three hydrides and three carbonyls), ωB97M-V is off by a mean of 0.25 eV (2.1%), which passes the limit of 3% that was set beforehand, as do its trends."], "members": [{"member": "e⁻ + Si(NMe2)4 → Si(NMe2)3⁺ + NMe2 + 2 e⁻", "ωB97M-V": 9.09, "PBE0-D3(BJ)": 8.97, "r²SCAN-D4": 8.82, "B2GP-PLYP-D3(BJ)": 9.0}, {"member": "e⁻ + Si(NMe2)3(OMe) → Si(NMe2)2(OMe)⁺ + NMe2 + 2 e⁻", "ωB97M-V": 9.55, "PBE0-D3(BJ)": 9.44, "r²SCAN-D4": 9.31, "B2GP-PLYP-D3(BJ)": 9.47}, {"member": "e⁻ + Si(NMe2)(OMe)3 → Si(OMe)3⁺ + NMe2 + 2 e⁻", "ωB97M-V": 10.41, "PBE0-D3(BJ)": 10.32, "r²SCAN-D4": 10.21, "B2GP-PLYP-D3(BJ)": 10.34}], "agreement": {"margin": 0.05, "all methods": {"on_each_member's_sign": {"agree": 3, "disagree": 0}, "on_each_pair's_order": {"agree": 3, "disagree": 0}}, "PBE0-D3(BJ) against ωB97M-V": {"on_each_member's_sign": {"agree": 3, "disagree": 0}, "on_each_pair's_order": {"agree": 3, "disagree": 0}, "mean_difference": -0.107, "mean_absolute_difference_as_percent_of_the_mean_size": 1.1, "mean_absolute_difference_in_changes_between_members_as_percent_of_their_mean_size": 2.3}, "r²SCAN-D4 against ωB97M-V": {"on_each_member's_sign": {"agree": 3, "disagree": 0}, "on_each_pair's_order": {"agree": 3, "disagree": 0}, "mean_difference": -0.237, "mean_absolute_difference_as_percent_of_the_mean_size": 2.4, "mean_absolute_difference_in_changes_between_members_as_percent_of_their_mean_size": 5.3}, "B2GP-PLYP-D3(BJ) against ωB97M-V": {"on_each_member's_sign": {"agree": 3, "disagree": 0}, "on_each_pair's_order": {"agree": 3, "disagree": 0}, "mean_difference": -0.08, "mean_absolute_difference_as_percent_of_the_mean_size": 0.8, "mean_absolute_difference_in_changes_between_members_as_percent_of_their_mean_size": 1.5}}}, {"quantity": "the threshold at 0 K of dissociative attachment, with the electron on what remains, in eV", "methods_and_checks": ["A threshold is the least energy that an electron has to bring for the parts at rest, with no barrier or resonance calculated, and a negative one means that the step gives out energy. Single points in PySCF, in a triple-zeta basis with diffuse functions (quadruple zeta for CCSD(T)), on ωB97X-D3(BJ) structures, with a shared spin–orbit shift and, unless the value is vertical, zero-point energy. A member may never have been made. Each ion has the lowest form that any start reached. Other isomers weren't searched for, and may lie lower. Thresholds of attachment aren't checked against measurements."], "members": [{"member": "e⁻ + Si(NMe2)4 → Si(NMe2)3⁻ + NMe2", "ωB97M-V": 3.18, "PBE0-D3(BJ)": 3.09, "r²SCAN-D4": 2.94, "B2GP-PLYP-D3(BJ)": 3.27}, {"member": "e⁻ + Si(NMe2)3(OMe) → Si(NMe2)2(OMe)⁻ + NMe2", "ωB97M-V": 3.18, "PBE0-D3(BJ)": 3.09, "r²SCAN-D4": 2.97, "B2GP-PLYP-D3(BJ)": 3.29}, {"member": "e⁻ + Si(NMe2)(OMe)3 → Si(OMe)3⁻ + NMe2", "ωB97M-V": 2.92, "PBE0-D3(BJ)": 2.85, "r²SCAN-D4": 2.77, "B2GP-PLYP-D3(BJ)": 3.06}], "agreement": {"margin": 0.05, "all methods": {"on_each_member's_sign": {"agree": 3, "disagree": 0}, "on_each_pair's_order": {"agree": 2, "disagree": 0, "too_close_to_tell": 1}}, "PBE0-D3(BJ) against ωB97M-V": {"on_each_member's_sign": {"agree": 3, "disagree": 0}, "on_each_pair's_order": {"agree": 2, "disagree": 0, "too_close_to_tell": 1}, "mean_difference": -0.0833, "mean_absolute_difference_as_percent_of_the_mean_size": 2.7, "mean_absolute_difference_in_changes_between_members_as_percent_of_their_mean_size": 7.7}, "r²SCAN-D4 against ωB97M-V": {"on_each_member's_sign": {"agree": 3, "disagree": 0}, "on_each_pair's_order": {"agree": 2, "disagree": 0, "too_close_to_tell": 1}, "mean_difference": -0.2, "mean_absolute_difference_as_percent_of_the_mean_size": 6.5, "mean_absolute_difference_in_changes_between_members_as_percent_of_their_mean_size": 34.6}, "B2GP-PLYP-D3(BJ) against ωB97M-V": {"on_each_member's_sign": {"agree": 3, "disagree": 0}, "on_each_pair's_order": {"agree": 2, "disagree": 0, "too_close_to_tell": 1}, "mean_difference": 0.113, "mean_absolute_difference_as_percent_of_the_mean_size": 3.7, "mean_absolute_difference_in_changes_between_members_as_percent_of_their_mean_size": 19.2}}}]}